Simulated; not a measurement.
{"formula": "Rb3Tm2PuS6", "space_group": "C2/m", "property": "refractive index and optical absorption", "method": {"name": "r²SCAN+rVV10 by independent particles, moved to HSE06's gap, without excitons, local fields, phonons or spin–orbit coupling", "program": "our DFT code", "known_error": "We have no test on magnets or with 4f electrons held in the core, and in our tests on 54 other crystals with direct gaps over 1.2 eV, it missed the refractive index measured below the gap by 3% on average."}, "notes": ["Spin–orbit coupling, which is left out, splits a partly filled f shell, and may change the gap and this spectrum markedly.", "The onsets share the error of HSE06's gap. We have no test on such magnets, and in our tests on four magnetic dioxides of actinides HSE06 missed the measured gap by 0.3 eV on average.", "Coordinates of k are in the reciprocal axes of the conventional cell.", "The remaining notes are on the crystal's structure and ground state.", "Tm is calculated as trivalent, with its 4f electrons held in the core, so their moment and levels are left out. Its PAW file is pslibrary's, regenerated with an added f projector that was set by agreement with VASP.", "Tm's empty 4f level may really lie below the conduction band, and narrow the gap.", "A partly filled 5f shell has several states in r²SCAN, and a calculation can end in one that is up to 0.1 eV per atom above the lowest, with another gap and another ranking of the magnetic orders.", "r²SCAN puts the filled 5f levels of plutonium too high and the empty ones too low, so the real gap may be much wider than r²SCAN's.", "r²SCAN+rVV10 can choose the wrong magnetic order, or give one to a crystal that really has none."], "caution": "Some of these results are doubtful; see the notes after them.", "values": {"refractive_index_at_long_wavelengths": 2.07, "electronic_permittivity": 4.27, "refractive_index_at_589_nm": 2.13, "refractive_index_at_589_nm_by_polarisation": {"nearly perpendicular to the ab plane": 2.04, "at 4° from a": 2.18, "along b": 2.18}, "birefringence_at_long_wavelengths": 0.11, "birefringence_at_589_nm": 0.136, "abbe_number": null, "onset_of_direct_absorption_at_1_per_μm_eV": 2.94, "onset_above_band_gap_eV": 0.47, "onset_of_direct_absorption_at_10_per_μm_eV": 4.6, "direct_absorption_at_589_nm_per_μm": 0, "efficiency_of_an_ideal_solar_cell_0.5_μm_thick_by_direct_absorption_percent": 3.2}, "structure": {"cell": {"a": 6.982, "b": 12.147, "c": 7.942, "beta": 107.13}, "sites": [["Rb", "2a", 0, 0, 0], ["Rb", "4g", 0, 0.3349, 0], ["Tm", "4h", 0, 0.1668, 0.5], ["Pu", "2d", 0, 0.5, 0.5], ["S", "4i", 0.2216, 0, 0.6921], ["S", "8j", 0.2351, 0.3284, 0.6926]], "relaxed_in": "r²SCAN+rVV10", "starting_structure": "a calculated one from the Alexandria database"}, "ground_state": {"method": "r²SCAN+rVV10", "program": "our DFT code", "energy_above_hull_meV_per_atom": 4, "magnetic_order_without_4f_moments": "ferromagnetic", "kind_of_order_is_decided_in_this_method": false}, "notes_on_the_results": {"notes": ["Every transition is moved up by 1.85 eV, which makes the least direct gap 2.85 eV, as in HSE06. The band gap in HSE06 is 2.47 eV, and without phonons nothing is absorbed between the two.", "The transition across r²SCAN+rVV10's least direct gap, at the zone-boundary point k = (0, 1, 0.5), is forbidden or nearly so: its Kane energy 2|p|²/m is under 0.01 eV. The first transition at that point whose mean Kane energy is 1 eV or more lies 1.66 eV higher.", "Some polarisation reaches 1 per μm at 2.92 eV, and at 3.42 eV all of them do, a spread of 0.51 eV. The first polarisation lies along b and the last at 46° from c, 90° apart. In between, the strongest absorption falls back to 0.29 per μm, at 3.15 eV.", "Up to 10 eV, the mean ε₂, smoothed by 0.1 eV, has peaks of 4.9 at 6.2 eV and 6.7 at 9.4 eV.", "The mean index rises by 0.0575 from 656 to 486 nm, for an Abbe number of 19.7, which doesn't count, since with phonons the crystal would absorb some of that light across its indirect gap.", "Sunlight (AM1.5G) offers 6.6 mA/cm² above the band gap of 2.47 eV, of which a film 500 nm thick on a mirror, with no reflection at its front, absorbs 1.7 by direct transitions. With only the radiative loss of a perfect absorber with that gap, a film's efficiency would be 3.2%. With so indirect a gap a real film also absorbs with a phonon's help, as silicon does, and could be far more efficient. That is as uncertain as the absorption near the edge.", "The shift exceeds the gap that it corrects, so the strength of the absorption near the edge is uncertain. Where that absorption is strong, the index is uncertain too, even at long wavelengths. In a magnet one shift for all transitions is crude, and those within an ion's own shell, which colour many such crystals, are missing. With Pu, spin–orbit coupling could lower the edge by anything from almost nothing to about 1.2 eV, and no value from this spectrum is corrected for that. If p, d or f levels of Pu form a band edge, spin–orbit coupling mixes them, which can brighten a weak or forbidden transition, though not one that parity forbids, and can shrink the spread between polarisations. The 4f electrons of Tm are held in the core, so every transition from or to them is missing, and the real crystal can absorb light below these onsets. r²SCAN+rVV10 misplaces the f levels of Pu, so the transitions from or to them are unreliable.", "The remaining notes are on the crystal's structure and ground state.", "The ground state's moments on plutonium are the spins alone, without the orbital moments that spin–orbit coupling brings. The real moments on plutonium, and their order, may be quite different, or they may vanish.", "The magnetic order is undecided, since the lowest states are too close to rank with confidence.", "The gap depends on the order: in r²SCAN+rVV10 and on the same k-points, another state, with opposed spins and no net moment, has a gap that is 0.05 eV wider."]}, "run_times": {"this_property": ["Our DFT code, HSE06 single point with band energies, 2 runs (12 atoms, 3×3×3 k-mesh, bands at 7 k-points, spin-polarised): 5.3 to 6.3 min each on 16 vCPUs (Intel Xeon).", "Our DFT code, PBEsol+U single point, 2 runs (12 atoms, 12 k-points, spin-polarised): 6 to 11 s each on 4 vCPUs (AMD EPYC).", "Our DFT code, PBEsol+U search for the lowest filling of the orbitals (12 atoms, 12 k-points, spin-polarised, light settings): 31 s on 4 vCPUs (AMD EPYC).", "Our DFT code, r²SCAN+rVV10 single point with independent-particle optics, 2 runs (12 atoms, 180 k-points, spin-polarised): 68 s (1 k-point for the optics, 41 empty bands) and 4.6 min (80 empty bands, k·p interpolation between the k-points) on 16 vCPUs.", "Together these used 4.7 vCPU-hours."]}}